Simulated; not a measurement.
{"formula": "Mg4Rh2PdAg", "space_group": "R-3m", "property": "optical response and colour of a metal", "method": {"name": "r²SCAN", "program": "dft", "known_error": "In our tests on 21 metals, its reflectance near 633 nm missed the measured one by 4 percentage points in the median, but by 19 to 28 in copper, TiN and AuAl₂, and in an earlier test by 38 in VN."}, "notes": ["The spectrum is that of independent particles, without local fields or spin–orbit coupling. The free electrons' damping isn't calculated, but taken as 0.1 eV. The transitions between bands are smeared by 0.1 eV, and their lifetimes, which would smooth peaks and dips, are left out.", "A reflectance is a flat surface's at normal incidence, and the colour is that of its mirror reflection in daylight. They and ε are means over polarisations. The film is free-standing and has that mean ε, and the sunlight is AM1.5G. The sphere is far smaller than the wavelength, and a value for a range is a mean over photon energy.", "The lowest plasmon is taken as the first energy at which ε₁ rises through zero with an ε₂ under 2, or under 5 if that zero is sharp. The strongest peak of energy loss can lie far higher. Over 8 eV ε₁ often grazes zero, so the plasmon can be many eV wide, and another zero could have counted. Its energy hasn't been tested against measurement."], "values": {"unscreened_plasma_energy_of_free_electrons_eV": 5.55, "polarisation_of_plasmon_and_onset": "none, as they are those of the mean ε", "lowest_plasmon_eV": 13.84, "interband_onset_eV": null, "reflectance_percent": {"450 nm": 50, "550 nm": 59, "633 nm": 61, "650 nm": 61}, "permittivity_at_633_nm": {"ε1": -7.6, "ε2": 15}, "interband_ε2": {"0.5 eV": 58, "0.75 eV": 33, "1 eV": 25, "1.25 eV": 22, "1.5 eV": 18, "2 eV": 15, "3 eV": 8.8, "5 eV": 3.7}, "plasmonic_quality_−ε1/ε2_at_633_nm": 0.5, "colour_CIELAB": {"L*": 81, "a*": 0, "b*": 8, "C*": 8}, "sunlight_absorbed_by_an_opaque_piece_percent": 35, "daylight_through_a_10_nm_film_percent": 33, "width_of_hyperbolic_range_eV": 0.0, "absorption_of_a_small_sphere_in_water_um2_per_um3": {"400 to 700 nm": 24, "700 to 1350 nm": 5.6}, "mean_interband_ε2_from_800_to_2500_nm": 29}, "structure": {"cell": {"a": 4.445, "c": 21.763}, "sites": [["Mg", "6c", 0, 0, 0.1225], ["Mg", "6c", 0, 0, 0.3725], ["Rh", "6c", 0, 0, 0.2486], ["Pd", "3a", 0, 0, 0], ["Ag", "3b", 0, 0, 0.5]], "relaxed_in": "r²SCAN", "starting_structure": "a calculated one from the Alexandria database"}, "ground_state": {"method": "r²SCAN", "program": "dft", "energy_above_hull_meV_per_atom": 9, "magnetic_order": "none"}, "notes_on_the_results": {"notes": ["The free electrons' plasma energy is 5.55 eV (5.6 across c and 5.5 along c). The mean ε₁ first rises through zero at 6.11 eV, but with an ε₂ of 2.7 that is too damped to count as a plasmon. With such a loss a zero counts only if its width is under a fifth of its energy, and this one's width is 3.46 eV. The lowest zero that is sharp, or has little loss, is the plasmon at 13.84 eV.", "The mean ε₂ of the transitions between bands is already over 1 at 0.3 eV, the lowest energy that is looked at, so no onset is given. A clear window, in which it stays under 1 just above the plasmon, is looked for only where the plasmon lies under 5 eV.", "The absorption of a small sphere of it in water has no strong, clear peak between 0.5 and 5 eV, but rises to 129 μm² per μm³ by 5 eV. The sphere's plasmon needs ε₁ near −3.5 and a small ε₂.", "From 6.08 eV to 6.13 eV, ε₁ is negative for one polarisation and positive for another. But to count as hyperbolic it has to be larger in size than ε₂ in both, and no such range is 0.05 eV wide. Within that stretch it comes nearest at 6.10 eV, where ε is −0.05 + 2.6i across c and 0.04 + 2.7i along c."]}, "run_times": {"this_property": ["r²SCAN single point with independent-particle optics (8 atoms, 500 k-points, 110 bands, k·p interpolation between the k-points): 51 s on 4 vCPUs (AMD EPYC)."]}}